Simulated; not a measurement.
{"formula": "Y2ScTe3", "space_group": "Immm", "property": "plasma frequency and Fermi velocity", "method": {"name": "r²SCAN+rVV10", "program": "The DFT code and BoltzTraP2 26.3.1", "known_error": "In our tests on 28 metals, its plasma frequencies missed the measured ones by 13% in the median and were mostly too high, most of all in the magnets Fe and FeSn, at 1.7 and 2.6 times the measured."}, "notes": ["BoltzTraP2 interpolated the bands from 560 irreducible k-points. The sums over the Fermi surface are at 300 K, without spin–orbit coupling. The plasma frequency is Drude's, unscreened. All electrons are taken to have one mean free path λ, which isn't calculated. Correlations that make electrons heavier are left out."], "values": {"plasma_frequency_eV": 4.78, "rms_fermi_velocity_1e5_m_per_s": 6.4, "resistivity_times_mean_free_path_1e-16_ohm_m2": 14.4, "lowest_plasma_frequency_eV": 4.04, "highest_plasma_frequency_eV": 5.36, "resistivity_times_mean_free_path_along_best_axis_1e-16_ohm_m2": 11.8, "resistivity_times_mean_free_path_along_worst_axis_1e-16_ohm_m2": 19.3}, "structure": {"cell": {"a": 4.283, "b": 6.046, "c": 12.843}, "sites": [["Y", "4i", 0, 0, 0.3261], ["Sc", "2a", 0, 0, 0], ["Te", "2d", 0.5, 0, 0.5], ["Te", "4j", 0.5, 0, 0.1569]], "relaxed_in": "r²SCAN+rVV10", "starting_structure": "a calculated one from the Alexandria database"}, "ground_state": {"method": "r²SCAN+rVV10", "program": "dft", "energy_above_hull_meV_per_atom": 56, "magnetic_order": "none"}, "notes_on_the_results": {"notes": ["The plasma frequency is 5.36 eV along b, 4.84 along a and 4.04 along c, with a root mean square of 4.78. On their own k-mesh, these sums have 0.59 states per eV and atom at the Fermi level.", "The resistivity times λ is 11.8 × 10⁻¹⁶ Ω m² along b, 13.9 along a and 19.3 along c, with a harmonic mean of 14.4."]}, "run_times": {"this_property": ["r²SCAN+rVV10 single point with band energies (6 atoms, 243 k-points, bands at 93 k-points): 12 s on 4 vCPUs (AMD EPYC).", "r²SCAN+rVV10 single point with band energies, 4 runs (6 atoms, 243 k-points): from 6 s (bands at 192 k-points) to 11 s (bands at 320 k-points) on 16 vCPUs (AMD EPYC), summing to 36 s.", "BoltzTraP2, band interpolation and Boltzmann transport, 3 runs (6 atoms, 7 bands): from 7 s (93 irreducible k-points) to 11 s (560 irreducible k-points) on 4 vCPUs (AMD EPYC), summing to 27 s.", "Together these used 12 vCPU-minutes."]}}